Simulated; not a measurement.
{"formula": "CaZrF6", "space_group": "Fm-3m", "property": "spin–orbit splittings at the band edges", "method": {"name": "r²SCAN with spin–orbit coupling", "program": "dft", "known_error": "In our tests on 11 semiconductors with no atom heavier than tellurium, r²SCAN's split-off energies were typically 5% under the measured ones (in Carrier and Wei, arXiv:cond-mat/0403409), while its gaps are usually too narrow, and its spin splittings have had only one test against measurement (Sakano et al., arXiv:1205.3005)."}, "notes": ["The bands, and so the gap, were made self-consistent with spin–orbit coupling, with no atom moved.", "The crystal has an inversion, which with time reversal keeps every level twofold, so no band's spins are split.", "The remaining notes are on the crystal's structure and ground state.", "The gap of a halide in r²SCAN is typically 25 to 35% too narrow, by our tests."], "caution": "The crystal's structure or ground state is in some doubt; see the notes after the results.", "structure": {"cell": {"a": 8.533}, "sites": [["Ca", "4a", 0, 0, 0], ["Zr", "4b", 0.5, 0.5, 0.5], ["F", "24e", 0.2639, 0, 0]], "relaxed_in": "r²SCAN", "starting_structure": "a calculated one from the Materials Project"}, "values": {"r²SCAN_gap_without_the_coupling_eV": 7.7, "r²SCAN_gap_with_the_coupling_eV": 7.66, "valence_top_at": "Γ", "conduction_bottom_at": "Γ", "valence_split_off_energy_eV": 0.032, "valence_spin_splitting_meV": 0, "valence_spin_splitting_coefficient_α_eV_Å": 0, "conduction_split_off_energy_eV": 0.099, "conduction_spin_splitting_meV": 0, "conduction_spin_splitting_coefficient_α_eV_Å": 0}, "ground_state": {"method": "r²SCAN", "program": "dft", "energy_above_hull_meV_per_atom": 38, "magnetic_order": "none"}, "notes_on_the_results": {"notes": ["Without the coupling, the valence edge at Γ is a threefold level. With it, the edge there is fourfold, counting spins, and a twofold level lies 32 meV lower, which is the split-off energy.", "Without the coupling, the conduction edge at Γ is a threefold level. With it, the edge there is fourfold, counting spins, and a twofold level lies 99 meV higher, which is the split-off energy.", "The remaining notes are on the crystal's structure and ground state.", "The crystal lies 38 meV per atom above another structure of this formula, one from our own calculations in space group P2_1/m."]}, "run_times": {"this_property": ["r²SCAN+SOC single point with band energies (8 atoms, 4×4×4 k-mesh, with a search for the band edges over many further k-points): 5 s on 16 vCPUs (AMD EPYC)."]}}